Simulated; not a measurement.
{"formula": "TiRh4Zn3", "space_group": "P4/mmm", "property": "optical response and colour of a metal", "method": {"name": "r²SCAN", "program": "dft", "known_error": "In our tests on 21 metals, its reflectance near 633 nm missed the measured one by 4 percentage points in the median, but by 19 to 28 in copper, TiN and AuAl₂, and in an earlier test by 38 in VN."}, "notes": ["The spectrum is that of independent particles, without local fields or spin–orbit coupling. The free electrons' damping isn't calculated, but taken as 0.1 eV. The transitions between bands are smeared by 0.1 eV, and their lifetimes, which would smooth peaks and dips, are left out.", "A reflectance is a flat surface's at normal incidence, and the colour is that of its mirror reflection in daylight. They and ε are means over polarisations. The film is free-standing and has that mean ε, and the sunlight is AM1.5G. The sphere is far smaller than the wavelength, and a value for a range is a mean over photon energy.", "The lowest plasmon is taken as the first energy at which ε₁ rises through zero with an ε₂ under 2, or under 5 if that zero is sharp. The strongest peak of energy loss can lie far higher. Over 8 eV ε₁ often grazes zero, so the plasmon can be many eV wide, and another zero could have counted. Its energy hasn't been tested against measurement."], "structure": {"cell": {"a": 4.241, "c": 6.018}, "sites": [["Ti", "1a", 0, 0, 0], ["Rh", "4i", 0, 0.5, 0.2514], ["Zn", "1b", 0, 0, 0.5], ["Zn", "1c", 0.5, 0.5, 0], ["Zn", "1d", 0.5, 0.5, 0.5]], "relaxed_in": "r²SCAN", "starting_structure": "a calculated one from the Open Quantum Materials Database"}, "values": {"unscreened_plasma_energy_of_free_electrons_eV": 4.55, "least_unscreened_plasma_energy_over_polarisations_eV": 4.44, "polarisation_of_plasmon_and_onset": "none, as they are those of the mean ε", "lowest_plasmon_eV": 13.38, "interband_onset_eV": null, "reflectance_percent": {"450 nm": 57, "550 nm": 54, "633 nm": 53, "650 nm": 53}, "permittivity_at_633_nm": {"ε1": 7.2, "ε2": 25}, "interband_ε2": {"0.5 eV": 29, "0.75 eV": 38, "1 eV": 25, "1.25 eV": 23, "1.5 eV": 22, "2 eV": 24, "3 eV": 22, "5 eV": 7.8}, "colour_CIELAB": {"L*": 78, "a*": 1, "b*": -2, "C*": 2}, "sunlight_absorbed_by_an_opaque_piece_percent": 43, "daylight_through_a_10_nm_film_percent": 18, "width_of_hyperbolic_range_eV": 0.0, "absorption_of_a_small_sphere_in_water_um2_per_um3": {"400 to 700 nm": 10, "700 to 1350 nm": 5.2}, "mean_interband_ε2_from_800_to_2500_nm": 28}, "ground_state": {"method": "r²SCAN", "program": "dft", "energy_above_hull_meV_per_atom": 0, "magnetic_order": "none"}, "notes_on_the_results": {"notes": ["The free electrons' plasma energy is 4.55 eV (4.6 across c and 4.4 along c). The mean ε₁ first rises through zero at 1.09 eV, but with an ε₂ of 26 that is too damped to count as a plasmon. The lowest zero that is sharp, or has little loss, is the plasmon at 13.38 eV.", "The mean ε₂ of the transitions between bands is already over 1 at 0.3 eV, the lowest energy that is looked at, so no onset is given. A clear window, in which it stays under 1 just above the plasmon, is looked for only where the plasmon lies under 5 eV.", "At 633 nm, depending on the polarisation, it reflects 54% across c and 51% along c, a contrast of 4 points by the unrounded values.", "The absorption of a small sphere of it in water has no strong, clear peak between 0.5 and 5 eV, but rises to 68 μm² per μm³ by 5 eV. The sphere's plasmon needs ε₁ near −3.5 and a small ε₂.", "From 2.69 eV to 2.93 eV, ε₁ is negative for one polarisation and positive for another, and that is the widest of several such stretches. But to count as hyperbolic it has to be larger in size than ε₂ in both, and no such range is 0.05 eV wide. Within that stretch it comes nearest at 2.74 eV, where ε is 2.2 + 23i across c and −2.4 + 29i along c."]}, "run_times": {"this_property": ["r²SCAN single point with independent-particle optics (8 atoms, 500 k-points, 119 bands, k·p interpolation between the k-points): 83 s on 4 vCPUs (AMD EPYC)."]}}